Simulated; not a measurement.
{"formula": "NaCo2TeO6", "space_group": "R3", "property": "magnetic ground state among collinear orders", "method": {"name": "r²SCAN+U (U = 2.3 eV on Co)", "program": "dft", "known_error": "On oxides and halides with a U in our tests, it told rightly whether a magnet has a net moment or is an antiferromagnet in 158 of 184, missed measured ordered moments by 0.3 μB on average, and gave an order to 10 of 11 that really have none. Its competing phases and elements may have used any of our builds. Put on one zero, their energies agreed within 0.13 meV per atom in nine of ten, but about one magnetic run in fifty ended in another state."}, "notes": ["The moments are spins alone, and a site's is that within a sphere whose radius is about 0.4 of its atom's shortest bond.", "A label such as Co2 counts that element's sites, in the structure's order.", "The values with spin–orbit coupling rest on a further run, with no atom moved and the spins started along c. All the others leave it out.", "In our tests on oxides, the gap in r²SCAN with a U missed measured ones by 0.5 eV on average, and was about as often too wide as too narrow."], "caution": "Some of these results are doubtful; see the notes after them.", "structure": {"cell": {"a": 5.086, "c": 14.56}, "sites": [["Na", "3a", 0, 0, 0], ["Co", "3a", 0, 0, 0.1995], ["Co", "3a", 0, 0, 0.7234], ["Te", "3a", 0, 0, 0.5211], ["O", "9b", 0.0095, 0.3592, 0.787], ["O", "9b", 0.0631, 0.7181, 0.2687]], "relaxed_in": "r²SCAN+U (U = 2.3 eV on Co)", "starting_structure": "a calculated one from the Alexandria database"}, "values": {"magnetic_order": "ferromagnetic", "kind_of_order_is_decided_in_this_method": true, "net_moment_μB_per_formula_unit": 3.0, "magnetisation_T": 0.32, "site_moments_μB": {"Co2": 2.58, "O2": 0.04}, "with_spin_orbit": {"sizes_of_spin_moments_μB": {"Co": {"from": 0.02, "to": 2.57}}, "net_spin_moment_μB_per_formula_unit": 3.0}, "without_it_on_the_same_k_points": {"sizes_of_spin_moments_μB": {"Co": {"from": 0.02, "to": 2.58}}, "net_spin_moment_μB_per_formula_unit": 3.0}, "list_of_orders": [{"order": "parallel spins", "energy_meV_per_magnetic_atom": 0}, {"order": "spins opposed in 2/3 of the Co2–Co2 pairs at 5.09 Å and 2/3 at 5.67 Å", "energy_meV_per_magnetic_atom": 4.0}, {"order": "spins opposed in 2/3 of the Co2–Co2 pairs at 5.09 Å and 1/3 at 5.67 Å", "energy_meV_per_magnetic_atom": 5.3}, {"order": "spins opposed in 1/3 of the Co2–Co2 pairs at 5.09 Å and 1/6 at 5.67 Å", "energy_meV_per_magnetic_atom": 8.5}]}, "ground_state": {"method": "r²SCAN+U", "program": "dft", "energy_above_hull_meV_per_atom": 31}, "notes_on_the_results": {"notes": ["By their coarse meshes of k-points, the list's energies can be several meV off.", "The crystal's relaxation began in space group P1 with 10 atoms in the primitive cell, and ended within 0.03 Å of the higher symmetry of space group R3.", "This is the lowest state found from 11 collinear starts. The list's distances and energies, per magnetic atom, are from rougher runs with fewer k-points, on the structure relaxed from parallel spins. With the two compared states relaxed and with the full k-points, the best other state lies 3.7 meV per magnetic atom higher. The list leaves out further states, from +13.6 up. The atoms that count as magnetic here are half of the Co.", "The electrons with a U may settle in several states, and this is the lowest that a search found in this cell. A run that starts from free atoms' orbitals, with high parallel spins, ends instead in another insulating state. That lies 66 meV per atom above the lowest state that a search of the orbitals finds, with both on a starting guess that a learned potential had relaxed and DFT hadn't."]}}